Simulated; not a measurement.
{"formula": "SrCuSn4", "space_group": "P2_1/m", "property": "electric field gradients and quadrupole couplings", "method": {"name": "r²SCAN", "program": "dft", "known_error": "In our tests on 74 crystals, 83 quadrupole couplings of various elements lay typically 10% from the measured ones, and within 25% four times in five, though small ones can be far off."}, "notes": ["The gradients are for atoms at rest. Vzz is the tensor's principal value of largest size. A coupling is the size of eQVzz/h, for the isotope's tabulated quadrupole moment Q (Stone, IAEA, INDC(NDS)-0833, 2021). A site's number counts its element's sites in the structure's order.", "Spin–orbit coupling is left out, which can move the gradients at and beside Sn. In our tests it moved some heavy elements' by next to nothing, and Bi's in Bi₂Se₃ by over half.", "The remaining notes are on the crystal's structure and ground state.", "r²SCAN puts grey tin, the reference for Sn, about 0.1 eV per atom too far below white tin, the metal (against the real difference in Mehl et al., arXiv:2010.07168). So a metal's formation energy can be about 0.1 eV too high for each Sn atom, as our fit to measured intermetallics also finds, with a wide scatter. That changes its energy above the hull only where elemental Sn is a competing phase."], "caution": "Some of these results are doubtful; see the notes after them.", "values": {"sites": {"Sr": {"Vzz_1e21_V_per_m2": 2.43, "asymmetry": 0.16, "isotope": "87Sr", "quadrupole_coupling_size_MHz": 17.9, "highest_NQR_line_MHz": 2.98}, "Cu": {"Vzz_1e21_V_per_m2": 0.47, "asymmetry": 0.87, "Vzz_axis": "along b", "isotope": "63Cu", "quadrupole_coupling_size_MHz": 2.51, "highest_NQR_line_MHz": 1.41}, "Sn1": {"Vzz_1e21_V_per_m2": 12.3, "asymmetry": 0.93}, "Sn2": {"Vzz_1e21_V_per_m2": 13.5, "asymmetry": 0.03}, "Sn3": {"Vzz_1e21_V_per_m2": 11.3, "asymmetry": 0.09}}}, "structure": {"cell": {"a": 4.361, "b": 6.748, "c": 10.906, "beta": 101.37}, "sites": [["Sr", "2e", 0.3911, 0.25, 0.7836], ["Cu", "2e", 0.696, 0.25, 0.3909], ["Sn", "2a", 0, 0, 0], ["Sn", "2e", 0.5703, 0.25, 0.1407], ["Sn", "4f", 0.1991, 0.0178, 0.3972]], "relaxed_in": "r²SCAN", "starting_structure": "a calculated one from the Alexandria database"}, "ground_state": {"method": "r²SCAN", "program": "dft", "energy_above_hull_meV_per_atom": 84, "magnetic_order": "none"}, "notes_on_the_results": {"notes": ["By Löwdin's projections, Cu's d orbitals hold 9.72 electrons, and dxy + dx²−y² − (dxz + dyz)/2 − dz² is −0.01, with z along the axis of Vzz. These counts move charge from anions to cations, so they compare only between sites with like neighbours, and to about 0.03 electron. A positive imbalance makes Vzz more positive, but uneven p orbitals, which aren't counted, often outweigh it.", "At Sr, Sn1, Sn2 and Sn3, a coarser mesh of k-points may change the gradient by up to a quarter, or by 0.04 × 10²¹ V/m² where it is small.", "Where the asymmetry is near 1, Vzz's sign and axis say little.", "The remaining notes are on the crystal's structure and ground state.", "The crystal's relaxation moved far from the starting structure.", "The crystal's structure is within 0.1 Å of space group Cmcm."]}, "run_times": {"this_property": ["r²SCAN single point with electric field gradients, 2 runs (12 atoms): 16 s (288 k-points) and 21 s (600 k-points) on 16 vCPUs (AMD EPYC).", "r²SCAN single point (12 atoms, 300 k-points): 26 s on 16 vCPUs (AMD EPYC).", "Together these used 17 vCPU-minutes."]}}